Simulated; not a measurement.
{"material": "amorphous SiO₂/largely crystalline HfO₂ with an oxide layer of 75% Ti and 25% Yb", "family": "dipole layers between amorphous silica and largely crystalline hafnia", "design": {"dopant": "Ti", "codopant": "Yb", "share": 25}, "added_cations_1e14_per_cm2": {"Ti": 5.44, "Yb": 1.81}, "method": "Learned potentials made this structure. NEP89 quenched the two films, and PET-MAD relaxed them, and then, with every mass set to 25 u, melted the middle of the stack at 5000 K, held it at 3200 K for 4.5 ps, cooled it to 1400 K in 9 ps and then to 100 K, and relaxed it. r²SCAN in VASP at 420 eV (PAW, Γ point, dipole correction) then relaxed it for up to 12 steps, towards 0.12 eV/Å. Atoms tagged 0 stayed where the potentials put them, and those tagged 2 moved as one body. A threshold shift is the vacuum step of a blank, which is the same stack with a layer of HfO₂, less this stack's. The learned potential is poor for open 4f shells, so it melted Lu in place of Yb, and only the DFT relaxation tells the two apart. There Yb is trivalent, with its 4f electrons held in the core, so their levels are left out of the gap. Our DFT code has no PAW file of Eu, Gd or Yb with 4f in the core, so VASP calculated these cells. The undoped ones are our DFT code's.", "check_against_measurements": "This method missed its check: for six elements, differences between mean shifts were 0.32 V off, where 0.25 was allowed and predicting no change gives 0.44. That supports a large change's direction, and not its size. The other quantities are unchecked. Measured with Ti alone, in other stacks: about +0.25 V for 1 nm of its oxide (Maeng et al., Applied Physics Letters 96, 082905, 2010). No measured shift was compared for Yb.", "limits": "There is no silicon channel, gate metal or fixed charge, and the layer was put at the interface by hand. The potentials have no explicit long-range electrostatics. PET-MAD's energies favour large dipoles more than r²SCAN's do, so it probably exaggerates differences between layers. The slab's free faces can set its gap. The melt's height is fixed by an assumed volume for each oxide, which the added thickness mostly repeats.", "note": "This is one small glass. Its step scatters from glass to glass by 0.6 to 1.2 V, depending on the layer, so only the mean of many is a prediction. A state's shares are of its weight inside VASP's PAW spheres, and another division would give other shares.", "zero_of_the_shifts": "The blank only adds HfO₂ to HfO₂, which should shift nothing, yet its vacuum step lies 0.26 ± 0.05 V from that of the stack with no layer, for an unknown cause. So the zero of these shifts is unsure by about that much, and those from the blank were mostly more negative than the measured ones. This layer's mean shift is negative from the blank and positive from the stack with no layer, so the calculation doesn't show which way it moves a threshold.", "threshold_shift_of_all_cells_V": {"mean": -0.087, "standard_error": 0.07, "cells": 126, "mean_from_the_stack_with_no_layer": 0.182}, "r2SCAN": {"vacuum_step_hafnia_less_silica_eV": -2.569, "slab_gap_eV": 2.479, "highest_filled_state_shares": {"O": 0.99, "Si": 0.0, "Hf": 0.0, "Ti": 0.0, "Yb": 0.01}, "lowest_empty_state_shares": {"O": 0.09, "Si": 0.0, "Hf": 0.02, "Ti": 0.87, "Yb": 0.01}, "threshold_shift_V": 0.747, "largest_force_left_eV_per_angstrom": 0.068, "dopants": {"Ti": {"effective_coordination_number": 4.19, "oxygen_bond_angstrom": 1.863, "share_of_its_oxygens_on_Si": 0.42, "share_of_its_oxygens_on_Hf": 0.46}, "Yb": {"effective_coordination_number": 4.7, "oxygen_bond_angstrom": 2.184, "share_of_its_oxygens_on_Si": 0.55, "share_of_its_oxygens_on_Hf": 0.45}}, "Si_O_Si_bridges": 40, "oxygens_on_one_Si": 16, "O_O_bonds": 0}, "structure_from_the_learned_potentials": {"cell_angstrom": [10.5, 10.5, 29.0], "elements": "O O Si O O O O O O Si Si Si Si O O Si O Si O O O Si Si O O Si O O Si O O O O Si O Si Si O O Si O O O O O O O O Si O O O Si O O O O Si Si Si Si O Si Si O O O O O Si O O Hf O O Hf O Hf Hf O O O Hf Hf O O Hf O Hf O Hf O O O Hf O Hf O O O O O Hf O O O O O O O O O O O O O O O O Hf O O Hf Hf O O O Hf O O Hf Hf O O O Hf O O Hf Hf O Hf Hf Hf O O O Ti Ti O Ti Yb Ti O Ti O O O O O O O O Ti O O Yb", "tags": "11001001010010001110111011101010100111100110100101100101011000010011101021212121212121112222221211111221222211121111211111121122221122221221212211111111111111111111111", "positions_angstrom": [[9.772, 2.846, 12.57], [4.268, 8.498, 9.842], [0.344, 5.976, 6.164], [9.718, 9.804, 5.353], [0.338, 2.486, 10.37], [4.152, 6.838, 7.851], [7.251, 0.693, 5.237], [7.437, 2.681, 13.952], [0.529, 8.757, 7.471], [8.363, 9.97, 10.627], [0.458, 9.596, 8.843], [3.5, 6.407, 6.424], [4.067, 6.878, 13.572], [6.832, 5.11, 6.714], [0.654, 3.058, 7.896], [5.507, 4.121, 6.582], [7.036, 10.159, 9.721], [1.225, 9.367, 11.602], [6.329, 4.588, 10.434], [6.113, 8.684, 7.856], [3.752, 3.91, 10.424], [5.224, 3.651, 9.719], [7.256, 5.912, 10.396], [4.323, 5.068, 5.967], [1.527, 9.234, 9.992], [3.644, 2.251, 10.658], [4.375, 5.403, 17.704], [5.189, 3.599, 8.09], [1.12, 2.036, 9.042], [5.562, 2.706, 5.71], [6.463, 7.312, 10.46], [8.28, 10.356, 7.44], [8.744, 0.97, 11.097], [6.818, 10.139, 8.123], [4.544, 0.043, 5.32], [10.142, 1.641, 11.545], [1.201, 6.502, 14.332], [5.44, 9.347, 12.006], [9.528, 9.347, 9.668], [5.759, 1.071, 5.874], [3.595, 9.379, 7.471], [4.599, 6.83, 12.045], [8.453, 6.01, 11.485], [9.48, 6.137, 7.094], [3.335, 1.616, 12.069], [8.721, 3.647, 7.444], [3.735, 7.748, 5.462], [2.661, 1.804, 9.423], [0.486, 8.895, 5.837], [5.824, 0.514, 14.082], [7.985, 5.83, 8.989], [1.92, 6.02, 6.642], [4.563, 8.34, 8.275], [6.671, 5.125, 19.94], [1.916, 9.595, 5.392], [5.238, 2.075, 10.199], [0.292, 7.362, 5.268], [5.148, 8.034, 11.101], [6.29, 1.897, 14.828], [8.717, 0.44, 5.969], [3.476, 9.358, 5.843], [0.119, 4.393, 5.685], [10.071, 3.192, 6.679], [9.056, 2.686, 14.007], [9.642, 1.796, 5.967], [0.574, 0.648, 8.467], [2.309, 0.051, 15.168], [0.603, 0.381, 11.976], [1.289, 7.99, 14.977], [8.234, 5.179, 7.581], [0.124, 8.236, 12.007], [5.866, 0.78, 7.47], [6.649, 5.875, 22.236], [10.143, 5.628, 20.104], [4.9, 6.989, 21.946], [8.542, 4.374, 19.524], [6.647, 4.502, 23.709], [4.809, 4.454, 19.544], [1.401, 3.212, 23.337], [8.325, 8.033, 18.124], [3.151, 4.503, 23.707], [6.963, 1.52, 16.248], [8.4, 8.462, 23.332], [6.566, 1.359, 18.122], [1.402, 9.717, 21.75], [1.229, 8.267, 17.953], [1.49, 4.309, 19.582], [7.746, 7.269, 13.845], [3.148, 5.875, 22.234], [3.149, 9.752, 23.708], [10.15, 0.629, 22.232], [10.15, 4.505, 23.709], [3.15, 2.062, 23.763], [6.65, 7.312, 23.761], [1.33, 9.531, 19.652], [1.401, 4.466, 21.753], [10.086, 6.916, 18.332], [0.009, 9.975, 16.315], [4.552, 5.694, 14.583], [6.756, 5.016, 16.057], [1.467, 0.571, 18.279], [8.398, 4.467, 21.754], [8.4, 3.211, 23.336], [10.16, 0.332, 20.132], [10.15, 2.064, 23.761], [3.149, 7.311, 23.759], [4.9, 1.74, 21.946], [10.15, 7.315, 23.76], [5.054, 2.911, 15.193], [10.111, 8.336, 19.874], [6.628, 0.37, 20.048], [8.398, 9.716, 21.748], [8.994, 5.246, 17.8], [3.194, 8.36, 19.602], [1.347, 5.752, 18.165], [3.155, 0.394, 20.149], [8.399, 6.991, 21.945], [10.41, 2.129, 16.689], [10.376, 3.112, 19.568], [9.908, 1.481, 18.494], [3.196, 5.689, 20.042], [8.074, 2.557, 18.783], [6.612, 9.007, 13.686], [6.649, 0.626, 22.236], [1.606, 2.566, 14.897], [3.437, 8.183, 16.73], [10.149, 9.755, 23.702], [1.401, 8.462, 23.333], [4.899, 9.713, 21.752], [1.401, 1.743, 21.946], [8.171, 9.254, 19.719], [3.214, 1.698, 18.534], [4.901, 4.464, 21.751], [6.65, 2.062, 23.762], [6.65, 9.753, 23.708], [4.9, 8.459, 23.335], [5.152, 2.823, 18.376], [8.399, 1.743, 21.945], [3.149, 0.626, 22.237], [2.998, 6.914, 18.183], [1.399, 6.992, 21.944], [4.875, 9.51, 19.715], [10.149, 5.877, 22.237], [4.901, 3.211, 23.334], [10.205, 6.295, 13.725], [2.576, 9.169, 12.394], [2.045, 3.253, 17.67], [0.578, 0.98, 15.334], [8.847, 9.057, 16.593], [6.398, 8.306, 19.783], [5.104, 4.651, 15.922], [3.744, 0.046, 13.328], [0.97, 3.667, 16.055], [9.583, 1.165, 14.371], [9.121, 7.331, 12.516], [8.106, 9.067, 12.014], [1.368, 5.372, 15.493], [8.399, 0.037, 18.068], [4.755, 0.273, 18.086], [9.587, 3.858, 15.019], [9.647, 7.392, 16.279], [2.486, 6.515, 13.38], [3.146, 3.115, 19.953], [1.911, 9.04, 16.206], [4.757, 8.253, 14.2], [7.565, 9.351, 15.471], [8.608, 5.771, 15.385]]}, "structure_after_r2SCAN": {"cell_angstrom": [10.5, 10.5, 29.0], "elements": "O O Si O O O O O O Si Si Si Si O O Si O Si O O O Si Si O O Si O O Si O O O O Si O Si Si O O Si O O O O O O O O Si O O O Si O O O O Si Si Si Si O Si Si O O O O O Si O O Hf O O Hf O Hf Hf O O O Hf Hf O O Hf O Hf O Hf O O O Hf O Hf O O O O O Hf O O O O O O O O O O O O O O O O Hf O O Hf Hf O O O Hf O O Hf Hf O O O Hf O O Hf Hf O Hf Hf Hf O O O Ti Ti O Ti Yb Ti O Ti O O O O O O O O Ti O O Yb", "tags": "11001001010010001110111011101010100111100110100101100101011000010011101021212121212121112222221211111221222211121111211111121122221122221221212211111111111111111111111", "positions_angstrom": [[9.847, 2.772, 12.683], [4.315, 8.492, 9.862], [0.344, 5.976, 6.164], [9.718, 9.804, 5.353], [0.218, 2.469, 10.36], [4.152, 6.838, 7.851], [7.251, 0.693, 5.237], [7.559, 2.602, 14.113], [0.529, 8.757, 7.471], [8.355, 9.943, 10.661], [0.458, 9.596, 8.843], [3.5, 6.407, 6.424], [4.172, 6.824, 13.628], [6.832, 5.11, 6.714], [0.654, 3.058, 7.896], [5.507, 4.121, 6.582], [7.044, 10.149, 9.732], [1.255, 9.36, 11.603], [6.345, 4.574, 10.442], [6.113, 8.684, 7.856], [3.771, 3.924, 10.45], [5.23, 3.646, 9.718], [7.283, 5.892, 10.409], [4.323, 5.068, 5.967], [1.532, 9.209, 9.992], [3.643, 2.273, 10.695], [4.505, 5.386, 17.856], [5.189, 3.599, 8.09], [1.076, 2.045, 9.062], [5.562, 2.706, 5.71], [6.5, 7.299, 10.493], [8.28, 10.356, 7.44], [8.708, 0.92, 11.23], [6.818, 10.139, 8.123], [4.544, 0.043, 5.32], [10.13, 1.609, 11.578], [1.273, 6.462, 14.41], [5.481, 9.32, 12.083], [9.537, 9.361, 9.702], [5.759, 1.071, 5.874], [3.595, 9.379, 7.471], [4.637, 6.825, 12.081], [8.472, 5.986, 11.522], [9.48, 6.137, 7.094], [3.395, 1.625, 12.123], [8.721, 3.647, 7.444], [3.735, 7.748, 5.462], [2.597, 1.828, 9.521], [0.486, 8.895, 5.837], [5.903, 0.476, 14.203], [8.004, 5.817, 9.002], [1.92, 6.02, 6.642], [4.563, 8.34, 8.275], [6.792, 5.122, 20.114], [1.916, 9.595, 5.392], [5.222, 2.066, 10.195], [0.292, 7.362, 5.268], [5.188, 8.028, 11.126], [6.388, 1.844, 14.973], [8.717, 0.44, 5.969], [3.476, 9.358, 5.843], [0.119, 4.393, 5.685], [10.071, 3.192, 6.679], [9.18, 2.627, 14.14], [9.642, 1.796, 5.967], [0.574, 0.648, 8.467], [2.437, -0.003, 15.283], [0.628, 0.366, 11.954], [1.332, 7.971, 15.018], [8.234, 5.179, 7.581], [0.164, 8.222, 12.047], [5.866, 0.78, 7.47], [6.776, 5.855, 22.385], [10.259, 5.647, 20.259], [5.027, 6.969, 22.094], [8.669, 4.395, 19.667], [6.775, 4.482, 23.857], [4.936, 4.465, 19.686], [1.529, 3.192, 23.485], [8.472, 8.061, 18.283], [3.278, 4.483, 23.856], [7.026, 1.46, 16.411], [8.527, 8.442, 23.48], [6.696, 1.368, 18.29], [1.53, 9.697, 21.898], [1.386, 8.268, 18.095], [1.612, 4.317, 19.737], [7.849, 7.257, 13.945], [3.276, 5.855, 22.382], [3.276, 9.732, 23.857], [10.277, 0.609, 22.381], [10.277, 4.485, 23.857], [3.277, 2.042, 23.911], [6.777, 7.292, 23.91], [1.474, 9.527, 19.785], [1.528, 4.446, 21.901], [10.214, 6.934, 18.46], [0.159, 9.943, 16.487], [4.688, 5.629, 14.621], [6.892, 5.024, 16.159], [1.586, 0.601, 18.485], [8.525, 4.447, 21.902], [8.527, 3.191, 23.484], [10.264, 0.324, 20.286], [10.277, 2.043, 23.909], [3.276, 7.291, 23.907], [5.027, 1.72, 22.094], [10.277, 7.294, 23.908], [5.186, 2.905, 15.34], [10.265, 8.348, 20.007], [6.764, 0.392, 20.212], [8.525, 9.696, 21.897], [9.126, 5.259, 17.955], [3.362, 8.379, 19.692], [1.471, 5.756, 18.325], [3.297, 0.392, 20.318], [8.526, 6.971, 22.093], [10.524, 2.106, 16.869], [10.487, 3.141, 19.729], [10.021, 1.51, 18.677], [3.318, 5.693, 20.197], [8.192, 2.584, 18.933], [6.701, 8.97, 13.757], [6.777, 0.606, 22.384], [1.757, 2.558, 15.096], [3.527, 8.034, 16.772], [10.276, 9.735, 23.85], [1.528, 8.442, 23.481], [5.027, 9.693, 21.9], [1.528, 1.723, 22.094], [8.337, 9.287, 19.857], [3.344, 1.71, 18.728], [5.028, 4.444, 21.899], [6.778, 2.042, 23.91], [6.778, 9.733, 23.856], [5.028, 8.439, 23.483], [5.288, 2.812, 18.596], [8.527, 1.722, 22.093], [3.277, 0.606, 22.385], [3.123, 6.895, 18.32], [1.527, 6.972, 22.092], [5.025, 9.527, 19.872], [10.276, 5.857, 22.385], [5.028, 3.19, 23.483], [10.28, 6.238, 13.798], [2.598, 9.181, 12.428], [2.152, 3.254, 17.866], [0.741, 0.953, 15.503], [8.96, 9.073, 16.708], [6.56, 8.352, 19.94], [5.225, 4.656, 16.025], [3.852, 0.017, 13.306], [1.063, 3.66, 16.239], [9.743, 1.123, 14.536], [9.179, 7.296, 12.555], [8.114, 9.005, 12.049], [1.409, 5.372, 15.624], [8.524, 0.071, 18.216], [4.88, 0.291, 18.264], [9.695, 3.808, 15.153], [9.758, 7.386, 16.424], [2.586, 6.458, 13.499], [3.264, 3.131, 20.125], [2.029, 8.962, 16.277], [4.882, 8.183, 14.271], [7.703, 9.331, 15.53], [8.752, 5.768, 15.477]]}, "run_times": ["melt and quench of 2 cells with the learned potential PET-MAD, 64 runs (167 atoms): 2,597 to 5,814 s each on 4 vCPUs (AMD EPYC, Intel Xeon).", "r²SCAN relaxation in VASP, 128 runs (167 atoms): 1,083 to 16,173 s each on 16 vCPUs (AMD EPYC, Intel Xeon).", "HSE06 single point in VASP, 4 runs (167 atoms): 1,856 to 2,210 s each on 16 vCPUs (AMD EPYC, Intel Xeon)."]}